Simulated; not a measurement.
{"subject": "A step of wet etching: the Si–Si bond of SiH₂(OH)–SiH₂BH₃⁻, attacked in water by HF₂⁻, with 3 further water molecules", "context": "The cluster is a free molecule that stands for one site of boron-doped silicon, with no lattice to hold it. The etchant is met in buffered and dilute HF. Clusters and etchants are crossed systematically, so this needn't be a workable etch, and one step's rate isn't a film's etch rate.", "cluster_smiles": "[BH3-][SiH2:2][SiH2:1]O", "etchant_smiles": "[F-:3].F", "numbered_atoms": "1 is the centre, 2 leaves it, and 3 or an atom like it attacks. Protons on N, O, S and halogens are free to move, so the names are of the starting forms.", "total_charge": -2, "method": {"search": "A learned potential (OrbMol-v2), with a correction for the solvent that we fitted to DFT, searched at random for the complexes, intermediates and saddles, with protons passing directly or by way of the other molecules. It kept only paths on which the named etchant breaks the named bond, though a water may bind the centre too, and which leave the cluster's other bonds whole. So an attack by another of the molecules, on another bond or on a capping group may be faster. Most of that search ran on a quicker network that we taught to copy the potential, which then refined the lowest. All structures are closed shells, so no path by way of radicals, or of the solid's own electrons and holes, was searched.", "structures_and_vibrations": "B3LYP-D4 in PySCF, in a C-PCM continuum of water with SMD's radii (but at least 2 Å for metals), then converged the lowest candidates, followed each saddle downhill to both its ends by relaxations in short steps, and gave the vibrations, by differences of its forces. Its basis is def2-SVP on H to F, and def2-TZVP on heavier atoms without the main groups' f functions, with diffuse functions on N, chalcogens and halogens. Every structure, vibration and energy here is from DFT or beyond. ", "energies": "Final energies are single points by PySCF, in the def2-TZVPD basis with density fitting, in SMD's continuum of water at 25 °C, with SMD18's radii for Br and I and at least 2 Å for each metal. Elements past Kr have def2's scalar-relativistic core potentials, and there is no other relativity, no spin–orbit coupling and no counterpoise correction. The second continuum is C-PCM, with 1.2 times the van der Waals radii (1.32 Å for H, and at least 2.4 Å for metals) and no surface tensions. The values in a vacuum are on the same structures. There most ions with two or more negative charges don't bind their last electrons, which only the basis holds in. CCSD(T) is a composite estimate of its basis limit in a vacuum, with ωB97M-V's solvation energy added: Hartree–Fock in quadruple zeta, MP2's correlation extrapolated from triple and quadruple zeta (both by PySCF), and Psi4's DLPNO-CCSD(T) less its local MP2 in triple zeta, with its normal cut-offs, but for a tight one on pairs and looser ones on triples. The bases are jun-cc-pV(n+d)Z for H, B to F and Al to Cl, cc-pwCVnZ for the d block, and aug-cc-pwCVnZ less its highest diffuse shell for the heavier p block, with core potentials from Cu on. The d block's outer cores and the heavier p block's d shells are correlated, and other cores are frozen. On 14 small reactions of ours, the local approximation was 0.014 eV (0.6% of their mean size) from canonical CCSD(T) on average, and at most 0.04 eV (3%), and bound every complex a little too weakly.", "charges_and_bond_orders": "Charges, Wiberg's bond orders (both in intrinsic atomic orbitals) and frontier levels are ωB97M-V's in SMD. Atoms are numbered by their lines in that point's own structure, and angles are in degrees.", "free_energies": "A free energy adds to each method's energy the zero-point and thermal terms of a rigid rotor and harmonic oscillator, with Grimme's free-rotor entropy for soft modes, at 1 mol/L. Each state is the lowest arrangement that was found for it, with no symmetry number or entropy of conformers, so values are for one bond. Changes of conformer and of hydrogen bonds, the moves of protons away from an intermediate's centre or within the reactants' and products' complexes, and a metal's uptake of water are all taken to be fast.", "barriers_and_rates": "The barrier is the largest rise in free energy along the path, from the separate reactants, their complex, or any intermediate that is reached before that rise's top. B3LYP-D4, with estimated thermal terms, judges which minima off the path are so reached. But where such a minimum seemed deep enough to raise the barrier, and its way in lay within about 30 kJ/mol of that top, ωB97M-V at 25 °C settles it for all methods. Every method's barrier is along the path that is lowest by ωB97M-V, which needn't be its own lowest. Rates are Eyring's, with no tunnelling or recrossing. The continuum is that of pure water at 25 °C at every temperature, which is a rough stand-in for a hot or concentrated bath, and its own entropy is counted in the energy. Bringing molecules together costs a gas's entropy here, so a barrier from the separate reactants probably grows too fast with temperature, by roughly 15 kJ/mol in 100 K, and these rates give no reliable activation energy."}, "known_errors": "These calculations missed their check against measurements, in every method. On 31 measured rates of molecules in water, ωB97M-V's barriers are 13 kJ/mol (17%) off on average, which is over a hundredfold in rate. It orders 49 of 53 clearly different pairs of molecules' rates rightly, but its differences are about as far off as the measured ones are large. Against 19 etch rates of Si, Ge and their compounds, each taken as one site's barrier, it's 27 kJ/mol (30%) off, and orders only 16 of 21 clear pairs rightly, so it doesn't predict selectivities. Its 22 activation energies are 30 kJ/mol (51%) too low on average. No molecule tested an oxidation, fluoride's attack on Si, or any bond of Si or Ge but Si–O, and nothing tested HfO₂, ZrO₂, a low-k film or any III–V compound but AlN. For Si–Si and Si–H bonds, ωB97M-V's barriers are 4 kJ/mol (5%) off on average against five etch rates of silicon, in baths with no oxidant. In our own tests, three new searches in place of the one, with an earlier and less thorough way of following them up, moved 102 barriers by 4 kJ/mol (6%) on average, 13 of them by over 10, and by at most 26. Converging and vibrating the structures again in a triple-zeta basis on every atom moved 21 smaller cases' barriers by 1.2 kJ/mol (1.4%) on average, and by at most 4. The forces leave out the grid's response. Adding it, on a finer grid, moved 34 structures' free energies by 0.3 kJ/mol on average (0.4% of a typical barrier), and by at most 3.", "separate_reactants": {"about": "The zero of every level is the cluster alone at 1 mol/L, and the etchant together with its waters at 1 mol/L, each in the continuum. The etchant's waters are arranged as in a further search, for forms with fewer hydrogen bonds, whose softer vibrations lower the free energy. ", "cluster": {"centre": "Si3", "centre's_charge": 0.82, "centre's_neighbours": [{"atoms": "Si3–Si2", "group": "SiH₂(B), which leaves", "length_ang": 2.347, "bond_order": 0.97, "charge": 0.3}, {"atoms": "Si3–O4", "group": "OH", "length_ang": 1.688, "bond_order": 0.72, "charge": -0.92, "hydrogen_bonds_accepted": 0, "angle_from_the_leaving_atom": 109}, {"atoms": "Si3–H10", "group": "H", "length_ang": 1.498, "bond_order": 0.9, "charge": -0.2, "angle_from_the_leaving_atom": 112}, {"atoms": "Si3–H11", "group": "H", "length_ang": 1.491, "bond_order": 0.92, "charge": -0.17, "angle_from_the_leaving_atom": 118}], "highest_filled_eV": -8.47, "lowest_empty_eV": 0.913, "imaginary_modes_counted_as_real_per_cm": ["18i"]}, "etchant_with_its_waters": {"molecules": "HF₂⁻ + 3 H₂O", "highest_filled_eV": -11.33, "imaginary_modes_counted_as_real_per_cm": ["52i"]}}, "mechanism": "associative: the centre takes a new group, and the bond breaks afterwards", "lowest_path_found": [{"point": "the reactants' complex", "molecules": "BSi₂H₈O⁻ + HF₂⁻ + 3 H₂O", "free_energy_at_25_C_kJ_per_mol": {"ωB97M-V": 33.0, "PBE0-D3(BJ)": 25.7, "r²SCAN-D4": 23.6, "LC-ωPBE-D3(BJ)": 36.1, "CCSD(T)": 35.1, "ωB97M-V in C-PCM": 30.7}, "energy_without_thermal_terms_by_ωB97M-V_kJ_per_mol": -40.5, "centre": "Si3", "centre's_charge": 0.81, "centre's_neighbours": [{"atoms": "Si3–Si2", "group": "SiH₂(B), which leaves", "length_ang": 2.354, "bond_order": 0.97, "charge": 0.3}, {"atoms": "Si3–O4", "group": "OH", "length_ang": 1.678, "bond_order": 0.73, "charge": -0.91, "hydrogen_bonds_accepted": 1, "angle_from_the_leaving_atom": 113}, {"atoms": "Si3–H15", "group": "H", "length_ang": 1.496, "bond_order": 0.89, "charge": -0.2, "angle_from_the_leaving_atom": 111}, {"atoms": "Si3–H16", "group": "H", "length_ang": 1.493, "bond_order": 0.92, "charge": -0.17, "angle_from_the_leaving_atom": 113}], "imaginary_modes_counted_as_real_per_cm": ["10i"]}, {"point": "held point 1", "what": "No lower saddle was found for this part, in which Si3–F5 forms. In its place this is the structure relaxed with Si3–F5 held apart, from which DFT falls to the bonded side when it's let go.", "force_left_on_that_bond_eV_per_ang": 0.04, "free_energy_at_25_C_kJ_per_mol": {"ωB97M-V": 64.0, "PBE0-D3(BJ)": 62.6, "r²SCAN-D4": 62.3, "LC-ωPBE-D3(BJ)": 64.6, "CCSD(T)": 66.7, "ωB97M-V in C-PCM": 67.5}, "energy_without_thermal_terms_by_ωB97M-V_kJ_per_mol": 5.1, "centre": "Si3", "centre's_charge": 0.79, "centre's_neighbours": [{"atoms": "Si3–Si2", "group": "SiH₂(B), which leaves", "length_ang": 2.353, "bond_order": 0.97, "charge": 0.31}, {"atoms": "Si3–O4", "group": "OH", "length_ang": 1.716, "bond_order": 0.66, "charge": -0.84, "hydrogen_bonds_accepted": 1, "angle_from_the_leaving_atom": 108}, {"atoms": "Si3–F5", "group": "F", "length_ang": 3.279, "bond_order": 0, "charge": -0.69, "hydrogen_bonds_accepted": 3, "angle_from_the_leaving_atom": 87}, {"atoms": "Si3–H15", "group": "H", "length_ang": 1.491, "bond_order": 0.91, "charge": -0.17, "angle_from_the_leaving_atom": 117}, {"atoms": "Si3–H16", "group": "H", "length_ang": 1.484, "bond_order": 0.93, "charge": -0.16, "angle_from_the_leaving_atom": 116}], "other_imaginary_modes_counted_as_real_per_cm": ["55i"]}, {"point": "intermediate 1", "what": "an adduct", "molecules": "BSi₂H₈OF²⁻ + HF + 3 H₂O", "free_energy_at_25_C_kJ_per_mol": {"ωB97M-V": 61.7, "PBE0-D3(BJ)": 63.5, "r²SCAN-D4": 58.8, "LC-ωPBE-D3(BJ)": 66.9, "CCSD(T)": 69.4, "ωB97M-V in C-PCM": 57.7}, "energy_without_thermal_terms_by_ωB97M-V_kJ_per_mol": -11.5, "centre": "Si3", "centre's_charge": 0.83, "centre's_neighbours": [{"atoms": "Si3–Si2", "group": "SiH₂(B), which leaves", "length_ang": 2.355, "bond_order": 0.96, "charge": 0.28}, {"atoms": "Si3–O4", "group": "OH", "length_ang": 1.87, "bond_order": 0.46, "charge": -0.84, "hydrogen_bonds_accepted": 1, "angle_from_the_leaving_atom": 95}, {"atoms": "Si3–F5", "group": "F", "length_ang": 1.92, "bond_order": 0.33, "charge": -0.63, "hydrogen_bonds_accepted": 2, "angle_from_the_leaving_atom": 92}, {"atoms": "Si3–H15", "group": "H", "length_ang": 1.49, "bond_order": 0.91, "charge": -0.19, "angle_from_the_leaving_atom": 123}, {"atoms": "Si3–H16", "group": "H", "length_ang": 1.487, "bond_order": 0.91, "charge": -0.2, "angle_from_the_leaving_atom": 121}]}, {"point": "saddle 1", "what": "Between the two ends of its descents, Si3–Si2 breaks, H18 moves from F6 to O7 and H20 moves from O7 to Si2.", "unstable_mode_per_cm": "369i", "that_mode_mostly_changes": ["Si2–H20", "F6–H18", "O7–H20", "O7–H18"], "free_energy_at_25_C_kJ_per_mol": {"ωB97M-V": 142.8, "PBE0-D3(BJ)": 135.8, "r²SCAN-D4": 121.5, "LC-ωPBE-D3(BJ)": 155.1, "CCSD(T)": 155.5, "ωB97M-V in C-PCM": 146.0}, "energy_without_thermal_terms_by_ωB97M-V_kJ_per_mol": 69.6, "centre": "Si3", "centre's_charge": 1.27, "centre's_neighbours": [{"atoms": "Si3–Si2", "group": "SiH₂(B), which leaves", "length_ang": 2.895, "bond_order": 0.39, "charge": -0.04}, {"atoms": "Si3–O4", "group": "OH", "length_ang": 1.654, "bond_order": 0.75, "charge": -0.94, "hydrogen_bonds_accepted": 0, "angle_from_the_leaving_atom": 96}, {"atoms": "Si3–F5", "group": "F", "length_ang": 1.693, "bond_order": 0.49, "charge": -0.66, "hydrogen_bonds_accepted": 0, "angle_from_the_leaving_atom": 163}, {"atoms": "Si3–H15", "group": "H", "length_ang": 1.478, "bond_order": 0.85, "charge": -0.22, "angle_from_the_leaving_atom": 90}, {"atoms": "Si3–H16", "group": "H", "length_ang": 1.481, "bond_order": 0.82, "charge": -0.22, "angle_from_the_leaving_atom": 67}], "other_changing_bonds": [{"atoms": "Si2–H20", "length_ang": 2.092, "bond_order": 0.27}, {"atoms": "F6–H18", "length_ang": 1.234, "bond_order": 0.33}, {"atoms": "O7–H18", "length_ang": 1.13, "bond_order": 0.5}, {"atoms": "O7–H20", "length_ang": 1.096, "bond_order": 0.56}]}, {"point": "the products' complex", "molecules": "SiH₃OF₂⁻ + BSiH₆⁻ + 3 H₂O", "free_energy_at_25_C_kJ_per_mol": {"ωB97M-V": -96.0, "PBE0-D3(BJ)": -69.7, "r²SCAN-D4": -89.1, "LC-ωPBE-D3(BJ)": -74.4, "CCSD(T)": -88.4, "ωB97M-V in C-PCM": -100.5}, "energy_without_thermal_terms_by_ωB97M-V_kJ_per_mol": -172.8, "centre": "Si3", "centre's_charge": 1.44, "centre's_neighbours": [{"atoms": "Si3–Si2", "group": "SiH₃(B), which leaves", "length_ang": 5.088, "bond_order": 0, "charge": 0.48}, {"atoms": "Si3–O4", "group": "OH", "length_ang": 1.692, "bond_order": 0.68, "charge": -0.88, "hydrogen_bonds_accepted": 1}, {"atoms": "Si3–F5", "group": "F", "length_ang": 1.732, "bond_order": 0.46, "charge": -0.68, "hydrogen_bonds_accepted": 0}, {"atoms": "Si3–F6", "group": "F", "length_ang": 1.789, "bond_order": 0.42, "charge": -0.65, "hydrogen_bonds_accepted": 1}, {"atoms": "Si3–H15", "group": "H", "length_ang": 1.485, "bond_order": 0.84, "charge": -0.26}, {"atoms": "Si3–H16", "group": "H", "length_ang": 1.485, "bond_order": 0.85, "charge": -0.25}]}], "barrier": {"at_25_C_kJ_per_mol": {"ωB97M-V": 142.8, "PBE0-D3(BJ)": 135.8, "r²SCAN-D4": 121.5, "LC-ωPBE-D3(BJ)": 155.1, "CCSD(T)": 155.5, "ωB97M-V in C-PCM": 146.0}, "range_over_the_methods_kJ_per_mol": 34.0, "that_range_as_percent_of_ωB97M-V's_barrier": 24, "by_ωB97M-V_it_runs": "from the separate reactants to saddle 1", "its_parts_by_ωB97M-V_kJ_per_mol": {"energy_in_a_vacuum": 312.8, "the_continuum": -243.2, "zero_point_energy": 6.2, "thermal_enthalpy": -10.0, "minus_T_times_entropy": 77.0}, "the_same_rise_by_the_structures'_B3LYP-D4_kJ_per_mol": 160.7}, "rates": [{"celsius": 25, "barrier_by_ωB97M-V_kJ_per_mol": 142.8, "log10_of_the_rate_per_second_with_1_mol_per_L_of_etchant": {"ωB97M-V": -12.2, "PBE0-D3(BJ)": -11.0, "r²SCAN-D4": -8.5, "LC-ωPBE-D3(BJ)": -14.4, "CCSD(T)": -14.4, "ωB97M-V in C-PCM": -12.8}, "log10_of_the_dilute_rate_constant_from_the_separate_reactants_by_ωB97M-V_L_per_mol_s": -12.2}, {"celsius": 80, "barrier_by_ωB97M-V_kJ_per_mol": 156.0, "log10_of_the_rate_per_second_with_1_mol_per_L_of_etchant": {"ωB97M-V": -10.2, "PBE0-D3(BJ)": -9.2, "r²SCAN-D4": -7.1, "LC-ωPBE-D3(BJ)": -12.0, "CCSD(T)": -12.1, "ωB97M-V in C-PCM": -10.7}}], "net_reaction": {"about": "That bond's reaction with the neutral reagent, between separate molecules in the continuum with no explicit water, each at 1 mol/L but for water, which is pure. Against eight measured equilibria, ωB97M-V's net reactions are 28 kJ/mol (109%) too favourable for the four in which HF replaces a borate's OH, and 6 (47%) off on average for the rest. Against the NBS tables (Wagman et al., J. Phys. Chem. Ref. Data 11, Suppl. 2, 1982), ωB97M-V in SMD hydrates a lone HF 14 kJ/mol (43%) too weakly, and a water 4 kJ/mol (16%) too strongly, which by itself makes the side with HF too high.", "smiles": "F + [BH3-][SiH2][SiH2]O >> O[SiH2]F + [BH3-][SiH3]", "free_energy_at_25_C_kJ_per_mol": {"ωB97M-V": -147.7, "PBE0-D3(BJ)": -125.6, "r²SCAN-D4": -142.2, "LC-ωPBE-D3(BJ)": -133.6, "CCSD(T)": -143.4, "ωB97M-V in C-PCM": -149.6}, "energy_without_thermal_terms_by_ωB97M-V_kJ_per_mol": -141.1}, "other_saddles_or_held_points": {"about": "These are the structures' own B3LYP-D4 energies, with no thermal terms, above the reactants' complex. None is on the paths above.", "list": [{"between": ["the reactants' complex", "the products' complex"], "is_a_saddle": true, "energy_kJ_per_mol": 154.1, "changing_bonds_ang": ["Si–Si 2.70", "Si–H 1.92", "Si–F 1.74", "F–H 1.30", "O–H 1.09", "O–H 1.23"]}, {"between": ["intermediate 1", "an intermediate with the bond broken and a new group on the centre"], "is_a_saddle": false, "energy_kJ_per_mol": 154.4, "changing_bonds_ang": ["Si–Si 3.82"]}, {"between": ["the products' complex", "an intermediate with the bond broken and a new group on the centre"], "is_a_saddle": true, "energy_kJ_per_mol": 157.0, "changing_bonds_ang": ["Si–H 1.93", "F–H 1.07", "O–H 1.19", "O–H 1.56", "O–H 1.30", "O–H 1.03"]}]}, "starts_in_the_search": 7669, "doubts": ["With a charge of -2, the continuum's errors are likely to be much larger than usual."], "series": ["SiH₂(OH) bound to a substituted Si, in which what changes is the group that leaves", "SiH₂(OH)–SiH₂BH₃⁻ with each etchant"], "structures_ang": {"the separate cluster": ["B 1.819 0.455 -0.061", "Si -0.033 0.964 0.572", "Si -1.610 -0.534 -0.311", "O -1.011 -2.109 -0.207", "H 2.673 1.171 0.474", "H 1.856 0.582 -1.291", "H 2.007 -0.731 0.244", "H -0.547 2.323 0.180", "H -0.265 0.930 2.059", "H -1.901 -0.240 -1.750", "H -2.943 -0.623 0.352", "H -0.045 -2.188 -0.261"], "the reactants' complex": ["B -0.730 1.009 2.609", "Si -1.909 1.707 1.121", "Si -1.380 1.171 -1.110", "O -1.193 -0.475 -1.374", "F 2.429 -1.756 0.046", "F 2.688 -2.141 -2.209", "O 2.219 0.901 0.512", "O -0.158 -1.851 0.674", "O 0.365 -1.361 -3.506", "H -0.787 -0.225 2.671", "H -1.144 1.476 3.675", "H 0.436 1.377 2.435", "H -1.982 3.210 1.045", "H -3.358 1.313 1.232", "H -0.137 1.872 -1.560", "H -2.434 1.587 -2.083", "H -0.819 -1.005 -0.614", "H 2.574 -1.967 -1.163", "H 2.303 -0.066 0.357", "H 1.496 0.986 1.162", "H -0.283 -1.238 1.426", "H 0.813 -1.844 0.490", "H 1.196 -1.636 -3.068", "H -0.204 -1.043 -2.769"], "held point 1": ["B -0.826 2.601 -1.448", "Si -0.321 0.668 -1.741", "Si 1.143 -0.180 -0.106", "O 2.711 0.436 -0.436", "F -1.498 -1.426 1.383", "F 4.529 0.885 1.165", "O -2.603 0.920 1.284", "O 0.168 -2.283 3.158", "O -1.719 -3.012 -0.641", "H 0.211 3.272 -1.472", "H -1.600 2.967 -2.338", "H -1.366 2.729 -0.342", "H -1.442 -0.331 -1.809", "H 0.451 0.385 -3.003", "H 1.287 -1.661 -0.023", "H 0.931 0.328 1.272", "H 3.027 0.406 -1.353", "H 3.803 0.698 0.522", "H -2.144 0.035 1.296", "H -2.101 1.470 0.658", "H -0.457 -1.935 2.459", "H 1.052 -2.148 2.787", "H -1.632 -2.392 0.139", "H -1.603 -2.434 -1.410"], "intermediate 1": ["B 2.766 -0.301 -0.282", "Si 1.651 1.370 0.000", "Si -0.423 1.026 1.061", "O 0.277 1.071 2.794", "F -1.322 0.853 -0.627", "F 1.312 -0.854 3.721", "O -0.071 -0.714 -2.422", "O -3.520 -0.669 -0.594", "O -2.078 -2.651 -2.016", "H 2.176 -1.111 -1.013", "H 2.963 -0.831 0.818", "H 3.845 0.004 -0.805", "H 1.372 2.161 -1.252", "H 2.336 2.387 0.880", "H -1.371 2.138 1.352", "H -0.918 -0.346 1.354", "H 0.817 1.854 2.984", "H 0.865 0.009 3.300", "H -0.537 -0.097 -1.812", "H 0.780 -0.885 -1.972", "H -2.752 -0.049 -0.600", "H -4.194 -0.238 -1.139", "H -1.301 -2.081 -2.210", "H -2.672 -2.045 -1.522"], "saddle 1": ["B 2.383 0.600 0.150", "Si 1.079 -0.984 0.252", "Si -0.129 -1.162 -2.373", "O -0.792 0.353 -2.357", "F -0.384 -1.416 -4.028", "F -2.299 1.250 1.356", "O -2.067 -0.864 0.330", "O -0.394 0.768 3.241", "O -0.456 2.189 -0.378", "H 1.861 1.578 0.721", "H 3.464 0.379 0.718", "H 2.596 0.903 -1.035", "H 1.793 -2.307 -0.005", "H 0.764 -1.213 1.745", "H -0.952 -2.306 -1.924", "H 1.346 -1.291 -2.414", "H -0.651 0.954 -1.583", "H -2.209 0.136 0.836", "H -2.245 -1.563 0.983", "H -1.005 -0.954 0.076", "H -1.108 0.994 2.604", "H 0.118 0.082 2.773", "H 0.409 1.934 0.007", "H -1.121 1.939 0.304"], "the products' complex": ["B -1.195 -2.135 0.310", "Si -2.616 -1.644 -1.029", "Si 0.253 2.544 -0.667", "O -0.316 1.514 0.549", "F 0.270 3.855 0.465", "F 0.247 1.201 -1.849", "O 3.151 -0.256 0.912", "O 1.537 -1.097 -1.228", "O 1.393 1.133 2.645", "H -0.680 -1.117 0.780", "H -0.329 -2.819 -0.255", "H -1.702 -2.795 1.222", "H -3.724 -0.771 -0.504", "H -3.362 -2.809 -1.620", "H 1.720 2.664 -0.866", "H -0.734 3.252 -1.522", "H -0.474 0.589 0.289", "H 0.833 -1.626 -0.802", "H 2.574 -0.549 0.171", "H 2.547 0.204 1.535", "H 1.079 -0.273 -1.504", "H 0.713 1.305 1.947", "H 0.964 0.525 3.266", "H -2.148 -0.894 -2.246"]}, "run_times": ["search by a learned potential (OrbMol-v2) plus a model of solvation (24 atoms): 617 s on 32 vCPUs (AMD EPYC).", "convergence of saddles, with the descents to their ends, by B3LYP-D4 in C-PCM water, in PySCF, 5 runs (24 atoms): 223 to 647 s each on 8 vCPUs (AMD EPYC, Intel Xeon).", "relaxation of the lowest candidates by B3LYP-D4 in C-PCM water, in PySCF, 3 runs (24 atoms): 326 to 394 s each on 8 vCPUs (AMD EPYC).", "vibrations by B3LYP-D4 in C-PCM water, in PySCF, 5 runs (24 atoms): 378 to 1,007 s each on 16 vCPUs (AMD EPYC, Intel Xeon).", "def2-TZVPD single points in PySCF, in four functionals in SMD water, and in ωB97M-V also in C-PCM and a vacuum, 13 runs (2 to 24 atoms): 11 to 941 s each on 4 vCPUs (AMD EPYC, Intel Xeon).", "search by a learned potential (OrbMol-v2) plus a model of solvation, 2 runs (12 atoms): 80 to 333 s each on 16 vCPUs (AMD EPYC).", "relaxation of the lowest candidates by B3LYP-D4 in C-PCM water, in PySCF, 5 runs (2 to 12 atoms): 12 to 129 s each on 4 vCPUs (AMD EPYC, Intel Xeon).", "vibrations by B3LYP-D4 in C-PCM water, in PySCF, 5 runs (2 to 12 atoms): 7 to 189 s each on 4 vCPUs (AMD EPYC).", "search by a learned potential (OrbMol-v2) plus a model of solvation, 3 runs (2 to 8 atoms): 11 to 99 s each on 4 vCPUs (AMD EPYC, Intel Xeon)."]}